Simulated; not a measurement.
{"formula": "GeS", "space_group": "Amm2", "property": "plasma frequency and Fermi velocity", "method": {"name": "r²SCAN+rVV10", "program": "The DFT code and BoltzTraP2 26.3.1", "known_error": "In our tests on 28 metals, its plasma frequencies missed the measured ones by 13% in the median and were mostly too high, most of all in the magnets Fe and FeSn, at 1.7 and 2.6 times the measured."}, "notes": ["BoltzTraP2 interpolated the bands from 267 irreducible k-points. The sums over the Fermi surface are at 300 K, without spin–orbit coupling. The plasma frequency is Drude's, unscreened. All electrons are taken to have one mean free path λ, which isn't calculated. Correlations that make electrons heavier are left out."], "structure": {"cell": {"a": 3.581, "b": 8.841, "c": 8.095}, "sites": [["Ge", "2a", 0, 0, 0], ["Ge", "4e", 0.5, 0.2109, 0.2693], ["S", "2b", 0.5, 0, 0.7946], ["S", "4d", 0, 0.2028, 0.4614]], "relaxed_in": "r²SCAN+rVV10", "starting_structure": "a calculated one from the Alexandria database"}, "values": {"plasma_frequency_eV": 1.37, "rms_fermi_velocity_1e5_m_per_s": 5.51, "resistivity_times_mean_free_path_1e-16_ohm_m2": 150, "lowest_plasma_frequency_eV": 1.27, "highest_plasma_frequency_eV": 1.5, "resistivity_times_mean_free_path_along_best_axis_1e-16_ohm_m2": 132, "resistivity_times_mean_free_path_along_worst_axis_1e-16_ohm_m2": 167}, "ground_state": {"method": "r²SCAN+rVV10", "program": "dft", "energy_above_hull_meV_per_atom": 115, "magnetic_order": "none"}, "notes_on_the_results": {"notes": ["The plasma frequency is 1.50 eV along b, 1.33 along c and 1.27 along a, with a root mean square of 1.37. On their own k-mesh, these sums have 0.051 states per eV and atom at the Fermi level.", "The resistivity times λ is 132 × 10⁻¹⁶ Ω m² along b, 154 along c and 167 along a, with a harmonic mean of 150.", "The remaining notes are on the crystal's structure and ground state.", "Another structure of this formula, a measured one (COD 2107064) in space group Pnma, whose strongest bonds, judged by their lengths, form layers, lies 95 meV per atom below the crystal."]}, "run_times": {"this_property": ["r²SCAN+rVV10 single point with band energies (6 atoms, 350 k-points, bands at 105 k-points): 15 s on 4 vCPUs (AMD EPYC).", "r²SCAN+rVV10 single point with band energies, 2 runs (6 atoms, 350 k-points): 6 s (bands at 267 k-points) and 11 s (bands at 320 k-points) on 16 vCPUs.", "BoltzTraP2, band interpolation and Boltzmann transport, 2 runs (6 atoms, 2 bands): 4 s (105 irreducible k-points) and 4 s (267 irreducible k-points) on 4 vCPUs (Intel Xeon).", "Together these used 6.1 vCPU-minutes."]}}